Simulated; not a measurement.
{"formula": "LiFeSi2O6", "space_group": "C2/c", "property": "infrared spectrum", "method": {"name": "r²SCAN+U (U = 2.5 eV on Fe), from the harmonic vibrations at Γ and the Born charges, with those charges from Berry phases, and with the electronic permittivity in HSE06", "program": "dft", "known_error": "In our tests of r²SCAN on 200 measured infrared and Raman lines of 41 crystals, half of the frequencies were within 1.6% and nine in ten within 7%, soft ones worst, but no intensity was compared with a measurement; none of those tests was on a magnet."}, "notes": ["In our tests HSE06's electronic permittivity was 5% below the measured one in MnO, and 7 to 25% below PBEsol+U's in four oxides.", "By symmetry, the optical modes are 14Ag + 16Bg, seen in Raman spectra alone; and 13Au + 14Bu, seen in infrared spectra alone.", "Only a few kinds of bond are examined in naming a mode's motion, so it may also stretch others.", "The lines are at their harmonic, transverse frequencies. Stability away from Γ wasn't calculated. Intensities are areas, averaged over directions and for a mole of the formula as it's written. A relative one has the largest as 100, and is null where symmetry forbids the line. Brackets give the direction of the field that is absorbed. Only the main shares of the kinetic energy are given.", "The remaining notes are on the crystal's structure and ground state.", "In our tests on oxides, the gap in r²SCAN with a U missed measured ones by 0.5 eV on average, and was about as often too wide as too narrow.", "r²SCAN+U can choose the wrong magnetic order, or give one to a crystal that really has none."], "values": {"infrared_active_lines": 27, "strongest_line_cm-1": 869, "its_intensity_km_per_mol": 1624, "total_intensity_km_per_mol": 8688, "highest_polar_longitudinal_frequency_cm-1": 1179, "lines": [{"frequency_cm-1": 80, "symmetry": "Bu (⊥ b)", "relative_intensity": 0, "raman_active": false, "kinetic_energy": "O 84%"}, {"frequency_cm-1": 81, "symmetry": "Ag", "relative_intensity": null, "raman_active": true, "kinetic_energy": "O 88%"}, {"frequency_cm-1": 133, "symmetry": "Bg", "relative_intensity": null, "raman_active": true, "kinetic_energy": "O 63%, Si 31%"}, {"frequency_cm-1": 167, "symmetry": "Bg", "relative_intensity": null, "raman_active": true, "kinetic_energy": "Fe 59%, O 34%"}, {"frequency_cm-1": 171, "symmetry": "Au (∥ b)", "relative_intensity": 9, "raman_active": false, "kinetic_energy": "O 65%, Fe 21%"}, {"frequency_cm-1": 178, "symmetry": "Ag", "relative_intensity": null, "raman_active": true, "kinetic_energy": "O 45%, Si 37%"}, {"frequency_cm-1": 194, "symmetry": "Ag", "relative_intensity": null, "raman_active": true, "kinetic_energy": "Fe 43%, O 32%, Si 25%"}, {"frequency_cm-1": 214, "symmetry": "Bu (⊥ b)", "relative_intensity": 5, "raman_active": false, "kinetic_energy": "O 45%, Fe 29%, Li 18%"}, {"frequency_cm-1": 214, "symmetry": "Bg", "relative_intensity": null, "raman_active": true, "kinetic_energy": "Fe 45%, O 40%"}, {"frequency_cm-1": 237, "symmetry": "Ag", "relative_intensity": null, "raman_active": true, "kinetic_energy": "O 53%, Fe 19%, Si 19%"}, {"frequency_cm-1": 241, "symmetry": "Bg", "relative_intensity": null, "raman_active": true, "kinetic_energy": "Li 42%, O 37%"}, {"frequency_cm-1": 244, "symmetry": "Bu (⊥ b)", "relative_intensity": 13, "raman_active": false, "kinetic_energy": "Fe 45%, O 32%"}, {"frequency_cm-1": 261, "symmetry": "Bg", "relative_intensity": null, "raman_active": true, "kinetic_energy": "O 42%, Li 36%, Fe 16%"}, {"frequency_cm-1": 264, "symmetry": "Au (∥ b)", "relative_intensity": 4, "raman_active": false, "kinetic_energy": "O 69%, Fe 23%"}, {"frequency_cm-1": 284, "symmetry": "Bu (⊥ b)", "relative_intensity": 13, "raman_active": false, "kinetic_energy": "O 74%, Fe 16%"}, {"frequency_cm-1": 286, "symmetry": "Bu (⊥ b)", "relative_intensity": 18, "raman_active": false, "kinetic_energy": "Li 67%, O 20%"}, {"frequency_cm-1": 288, "symmetry": "Au (∥ b)", "relative_intensity": 10, "raman_active": false, "kinetic_energy": "Li 59%, O 30%"}, {"frequency_cm-1": 296, "symmetry": "Bg", "relative_intensity": null, "raman_active": true, "kinetic_energy": "O 49%, Fe 25%"}, {"frequency_cm-1": 300, "symmetry": "Ag", "relative_intensity": null, "raman_active": true, "kinetic_energy": "Li 44%, O 43%"}, {"frequency_cm-1": 321, "symmetry": "Au (∥ b)", "relative_intensity": 2, "raman_active": false, "kinetic_energy": "O 67%"}, {"frequency_cm-1": 324, "symmetry": "Bg", "relative_intensity": null, "raman_active": true, "kinetic_energy": "O 51%, Li 38%"}, {"frequency_cm-1": 330, "symmetry": "Ag", "relative_intensity": null, "raman_active": true, "kinetic_energy": "O 59%, Li 35%"}, {"frequency_cm-1": 350, "symmetry": "Bg", "relative_intensity": null, "raman_active": true, "kinetic_energy": "O 77%"}, {"frequency_cm-1": 355, "symmetry": "Bu (⊥ b)", "relative_intensity": 4, "raman_active": false, "kinetic_energy": "O 62%, Li 26%"}, {"frequency_cm-1": 355, "symmetry": "Ag", "relative_intensity": null, "raman_active": true, "kinetic_energy": "O 84%"}, {"frequency_cm-1": 371, "symmetry": "Bu (⊥ b)", "relative_intensity": 16, "raman_active": false, "kinetic_energy": "Li 54%, O 28%"}, {"frequency_cm-1": 376, "symmetry": "Bg", "relative_intensity": null, "raman_active": true, "kinetic_energy": "O 70%, Li 28%"}, {"frequency_cm-1": 377, "symmetry": "Au (∥ b)", "relative_intensity": 23, "raman_active": false, "kinetic_energy": "O 86%"}, {"frequency_cm-1": 390, "symmetry": "Ag", "relative_intensity": null, "raman_active": true, "kinetic_energy": "O 90%"}, {"frequency_cm-1": 400, "symmetry": "Bu (⊥ b)", "relative_intensity": 3, "raman_active": false, "kinetic_energy": "O 86%"}, {"frequency_cm-1": 402, "symmetry": "Au (∥ b)", "relative_intensity": 0, "raman_active": false, "kinetic_energy": "O 63%, Si 18%, Li 16%"}, {"frequency_cm-1": 434, "symmetry": "Bu (⊥ b)", "relative_intensity": 62, "raman_active": false, "kinetic_energy": "O 71%, Si 24%"}, {"frequency_cm-1": 445, "symmetry": "Au (∥ b)", "relative_intensity": 11, "raman_active": false, "kinetic_energy": "O 72%, Si 26%"}, {"frequency_cm-1": 471, "symmetry": "Bg", "relative_intensity": null, "raman_active": true, "kinetic_energy": "O 45%, Si 24%, Li 16%"}, {"frequency_cm-1": 490, "symmetry": "Ag", "relative_intensity": null, "raman_active": true, "kinetic_energy": "O 78%, Si 21%"}, {"frequency_cm-1": 492, "symmetry": "Au (∥ b)", "relative_intensity": 5, "raman_active": false, "kinetic_energy": "O 67%, Si 29%"}, {"frequency_cm-1": 515, "symmetry": "Bg", "relative_intensity": null, "raman_active": true, "kinetic_energy": "O 86%"}, {"frequency_cm-1": 541, "symmetry": "Au (∥ b)", "relative_intensity": 7, "raman_active": false, "kinetic_energy": "O 91%"}, {"frequency_cm-1": 552, "symmetry": "Ag", "relative_intensity": null, "raman_active": true, "kinetic_energy": "O 55%, Si 35%"}, {"frequency_cm-1": 552, "symmetry": "Bu (⊥ b)", "relative_intensity": 6, "raman_active": false, "kinetic_energy": "O 51%, Si 30%, Fe 15%"}, {"frequency_cm-1": 568, "symmetry": "Bg", "relative_intensity": null, "raman_active": true, "kinetic_energy": "O 62%, Si 26%"}, {"frequency_cm-1": 635, "symmetry": "Bu (⊥ b)", "relative_intensity": 12, "raman_active": false, "kinetic_energy": "O 54%, Si 42%"}, {"frequency_cm-1": 678, "symmetry": "Ag", "relative_intensity": null, "raman_active": true, "kinetic_energy": "O 65%, Si 34%"}, {"frequency_cm-1": 780, "symmetry": "Au (∥ b)", "relative_intensity": 0, "raman_active": false, "kinetic_energy": "Si 86%", "motion": "stretches Si–O"}, {"frequency_cm-1": 782, "symmetry": "Bg", "relative_intensity": null, "raman_active": true, "kinetic_energy": "Si 84%, O 15%", "motion": "stretches Si–O"}, {"frequency_cm-1": 849, "symmetry": "Au (∥ b)", "relative_intensity": 8, "raman_active": false, "kinetic_energy": "O 77%, Si 22%", "motion": "stretches Si–O"}, {"frequency_cm-1": 855, "symmetry": "Bg", "relative_intensity": null, "raman_active": true, "kinetic_energy": "O 78%, Si 21%", "motion": "stretches Si–O"}, {"frequency_cm-1": 869, "symmetry": "Bu (⊥ b)", "relative_intensity": 100, "raman_active": false, "kinetic_energy": "O 60%, Si 40%", "motion": "stretches Si–O"}, {"frequency_cm-1": 929, "symmetry": "Ag", "relative_intensity": null, "raman_active": true, "kinetic_energy": "O 59%, Si 40%", "motion": "stretches Si–O"}, {"frequency_cm-1": 973, "symmetry": "Bg", "relative_intensity": null, "raman_active": true, "kinetic_energy": "O 64%, Si 36%", "motion": "stretches Si–O"}, {"frequency_cm-1": 997, "symmetry": "Bu (⊥ b)", "relative_intensity": 31, "raman_active": false, "kinetic_energy": "O 68%, Si 32%", "motion": "stretches Si–O"}, {"frequency_cm-1": 1003, "symmetry": "Au (∥ b)", "relative_intensity": 75, "raman_active": false, "kinetic_energy": "O 68%, Si 32%", "motion": "stretches Si–O"}, {"frequency_cm-1": 1020, "symmetry": "Ag", "relative_intensity": null, "raman_active": true, "kinetic_energy": "O 72%, Si 27%", "motion": "stretches Si–O"}, {"frequency_cm-1": 1036, "symmetry": "Bu (⊥ b)", "relative_intensity": 71, "raman_active": false, "kinetic_energy": "O 75%, Si 25%", "motion": "stretches Si–O"}, {"frequency_cm-1": 1042, "symmetry": "Ag", "relative_intensity": null, "raman_active": true, "kinetic_energy": "O 75%, Si 25%", "motion": "stretches Si–O"}, {"frequency_cm-1": 1091, "symmetry": "Au (∥ b)", "relative_intensity": 28, "raman_active": false, "kinetic_energy": "O 88%", "motion": "stretches Si–O"}, {"frequency_cm-1": 1098, "symmetry": "Bg", "relative_intensity": null, "raman_active": true, "kinetic_energy": "O 87%", "motion": "stretches Si–O"}]}, "structure": {"cell": {"a": 9.673, "b": 8.712, "c": 5.302, "beta": 110.26}, "sites": [["Li", "4e", 0, 0.2488, 0.25], ["Fe", "4e", 0, 0.6025, 0.25], ["Si", "8f", 0.2025, 0.0894, 0.7336], ["O", "8f", 0.1169, 0.4145, 0.1498], ["O", "8f", 0.1316, 0.2575, 0.666], ["O", "8f", 0.1441, -0.0044, 0.4506]], "relaxed_in": "r²SCAN+U (U = 2.5 eV on Fe)", "starting_structure": "a measured one from the Crystallography Open Database"}, "ground_state": {"method": "r²SCAN+U", "program": "dft", "energy_above_hull_meV_per_atom": 0, "magnetic_order": "antiferromagnetic"}, "notes_on_the_results": {"notes": ["The Born charges, as means over directions and each element's atoms, are 1.11 for Li, 3.49 for Fe, 3.56 for Si and −1.95 for O. A line's dipole needn't follow from the mean Born charges, since their principal values run from −3.30 to −1.20 for O."]}, "run_times": {"this_property": ["r²SCAN+U finite-difference Γ-point phonons with their ground state (40 atoms, 45 k-points, spin-polarised): 43 min on 16 vCPUs (Intel Xeon).", "r²SCAN+U single point with Berry-phase polarisation, 31 runs (40 atoms, 96 k-points, spin-polarised): 20 s to 2.7 min each on 16 vCPUs, summing to 45 min.", "HSE06 single point (40 atoms, 12 k-points, spin-polarised): 78 s on 16 vCPUs (Intel Xeon).", "HSE06 DFPT permittivity and Born charges with their ground state (40 atoms, 12 k-points, further k-points of its own for the field's response, spin-polarised): 9.6 min on 32 vCPUs (Intel Xeon).", "Together these used 29 vCPU-hours."]}}